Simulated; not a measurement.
{"formula": "Sc2Ag", "space_group": "Pnma", "property": "plasma frequency and Fermi velocity", "method": {"name": "r²SCAN", "program": "The DFT code and BoltzTraP2 26.3.1", "known_error": "In our tests on 28 metals, its plasma frequencies missed the measured ones by 13% in the median and were mostly too high, most of all in the magnets Fe and FeSn, at 1.7 and 2.6 times the measured."}, "notes": ["BoltzTraP2 interpolated the bands from 945 irreducible k-points. The sums over the Fermi surface are at 300 K, without spin–orbit coupling. The plasma frequency is Drude's, unscreened. All electrons are taken to have one mean free path λ, which isn't calculated. Correlations that make electrons heavier are left out."], "structure": {"cell": {"a": 6.442, "b": 4.773, "c": 8.472}, "sites": [["Sc", "4c", 0.0188, 0.25, 0.1928], ["Sc", "4c", 0.1574, 0.25, 0.5763], ["Ag", "4c", 0.2348, 0.25, 0.9003]], "relaxed_in": "r²SCAN", "starting_structure": "a calculated one from the Open Quantum Materials Database"}, "values": {"plasma_frequency_eV": 1.64, "rms_fermi_velocity_1e5_m_per_s": 1.9, "resistivity_times_mean_free_path_1e-16_ohm_m2": 38.7, "lowest_plasma_frequency_eV": 1.21, "highest_plasma_frequency_eV": 2.02, "resistivity_times_mean_free_path_along_best_axis_1e-16_ohm_m2": 28.9, "resistivity_times_mean_free_path_along_worst_axis_1e-16_ohm_m2": 55.3}, "ground_state": {"method": "r²SCAN", "program": "dft", "energy_above_hull_meV_per_atom": 0, "magnetic_order": "none"}, "notes_on_the_results": {"notes": ["The plasma frequency is 2.02 eV along b, 1.59 along c and 1.21 along a, with a root mean square of 1.64. On their own k-mesh, these sums have 0.62 states per eV and atom at the Fermi level.", "The resistivity times λ is 28.9 × 10⁻¹⁶ Ω m² along b, 40.1 along c and 55.3 along a, with a harmonic mean of 38.7."]}, "run_times": {"this_property": ["r²SCAN single point with band energies, 7 runs (12 atoms, 168 k-points): from 11 s (bands at 60 k-points) to 39 s (bands at 945 k-points) on 16 vCPUs, summing to 2.6 min.", "BoltzTraP2, band interpolation and Boltzmann transport, 4 runs (12 atoms, 10 bands): from 3 s (156 irreducible k-points) to 7 s (945 irreducible k-points) on 4 vCPUs (AMD EPYC), summing to 18 s.", "Together these used 42 vCPU-minutes."]}}